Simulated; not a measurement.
{"formula": "K2GeTe3", "space_group": "P-1", "property": "electric field gradients and quadrupole couplings", "method": {"name": "r²SCAN+rVV10", "program": "dft", "known_error": "In our tests on 74 crystals, 83 quadrupole couplings of various elements lay typically 10% from the measured ones, and within 25% four times in five, though small ones can be far off."}, "notes": ["The gradients are for atoms at rest. Vzz is the tensor's principal value of largest size. A coupling is the size of eQVzz/h, for the isotope's tabulated quadrupole moment Q (Stone, IAEA, INDC(NDS)-0833, 2021). A site's number counts its element's sites in the structure's order.", "Spin–orbit coupling is left out, which can move the gradients at and beside Te. In our tests it moved some heavy elements' by next to nothing, and Bi's in Bi₂Se₃ by over half.", "The remaining notes are on the crystal's structure and ground state.", "Without spin–orbit coupling, a narrow gap in r²SCAN+rVV10 of a compound of Sb, Te, Hg or Tl can be too wide as well as too narrow.", "With spin–orbit coupling a gap in r²SCAN+rVV10 is usually too narrow, so it needn't be nearer the real one than the gap without."], "caution": "Some of these results are doubtful; see the notes after them.", "structure": {"cell": {"a": 7.129, "b": 7.667, "c": 9.295, "alpha": 74.72, "beta": 75.84, "gamma": 67.72}, "sites": [["K", "2i", 0.1401, 0.2071, 0.0891], ["K", "2i", 0.363, 0.521, 0.3237], ["Ge", "2i", 0.3495, 0.0591, 0.6837], ["Te", "2i", 0.1522, 0.4067, 0.7063], ["Te", "2i", 0.272, 0.9615, 0.4518], ["Te", "2i", 0.3514, 0.7978, 0.9192]], "relaxed_in": "r²SCAN+rVV10", "starting_structure": "a calculated one from the Open Quantum Materials Database"}, "values": {"sites": {"K1": {"Vzz_1e21_V_per_m2": 0.86, "asymmetry": 0.87, "Vzz_axis": "at 67° to its shortest bond (to Te)", "isotope": "39K", "quadrupole_coupling_size_MHz": 1.26, "highest_NQR_line_MHz": 0.703}, "K2": {"Vzz_1e21_V_per_m2": 1.56, "asymmetry": 0.96, "Vzz_axis": "at 71° to its shortest bond (to Te)", "isotope": "39K", "quadrupole_coupling_size_MHz": 2.27, "highest_NQR_line_MHz": 1.3}, "Ge": {"Vzz_1e21_V_per_m2": 6.74, "asymmetry": 0.81, "isotope": "73Ge", "quadrupole_coupling_size_MHz": 31.9, "highest_NQR_line_MHz": 5.03}, "Te1": {"Vzz_1e21_V_per_m2": 64.2, "asymmetry": 0.09}, "Te2": {"Vzz_1e21_V_per_m2": -56.1, "asymmetry": 0.51}, "Te3": {"Vzz_1e21_V_per_m2": 65.4, "asymmetry": 0.06}}}, "ground_state": {"method": "r²SCAN+rVV10", "program": "dft", "energy_above_hull_meV_per_atom": 22, "magnetic_order": "none"}, "notes_on_the_results": {"notes": ["Where the asymmetry is near 1, Vzz's sign and axis say little.", "The remaining notes are on the crystal's structure and ground state.", "The crystal lies 22 meV per atom above another structure of this formula, one built by analogy with a form of K₂SnTe₃, in space group Cmce."]}, "run_times": {"this_property": ["r²SCAN+rVV10 single point with electric field gradients (12 atoms, 100 k-points): 16 s on 16 vCPUs (Intel Xeon)."]}}